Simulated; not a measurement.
{"formula": "GaCr3N2", "space_group": "Cmcm", "property": "relaxed structure and formation energy", "method": {"name": "r²SCAN", "program": "dft", "known_error": "On magnetic metals in our tests, it missed measured formation enthalpies by 0.08 eV per atom and volumes by 2% on average. Its competing phases and elements may have used any of our builds. Put on one zero, their energies agreed within 0.13 meV per atom in nine of ten, but about one magnetic run in fifty ended in another state."}, "notes": ["A learned potential took the relaxation's first steps, and DFT finished it. No distortion of lower symmetry was looked for, except any that an order of spins or orbitals brings, so the crystal may be unstable against one.", "The hull is built from a list of measured and predicted phases of these elements, in the same method. Most of those were relaxed by a learned potential and then loosely by DFT, which in a few left the potential's cell as it was.", "In our tests the cohesive energies of 22 transition metals missed by 0.4 eV per atom on average, and a compound carries its elements' errors in proportion.", "The states at the Fermi level are averaged over about 0.1 eV.", "A label such as Cr1 counts that element's sites, in the structure's order.", "Our list of phases has no other structure of this formula, so none was compared.", "r²SCAN can give a metal moments that are too large, or that the real one lacks, and can choose the wrong order."], "structure": {"cell": {"a": 2.966, "b": 4.883, "c": 17.837}, "sites": [["Ga", "4c", 0, 0.022, 0.25], ["Cr", "4a", 0, 0, 0], ["Cr", "8f", 0, 0.3095, 0.633], ["N", "8f", 0, 0.3426, 0.069]], "relaxed_in": "r²SCAN", "before_relaxation": {"source": "a calculated one from the Open Quantum Materials Database", "space_group": "P6_3/mmc", "cell": {"a": 2.841, "c": 17.709}, "sites": [["Ga", "2b", 0, 0, 0.25], ["Cr", "2a", 0, 0, 0], ["Cr", "4f", "1/3", "2/3", 0.1329], ["N", "4f", "1/3", "2/3", 0.5706]]}}, "values": {"formation_energy_eV_per_atom": -0.595, "energy_above_hull_meV_per_atom": 22, "cohesive_energy_eV_per_atom": 4.41, "band_gap_eV": 0.0, "states_at_fermi_level_per_eV_per_atom": 0.33, "unenhanced_sommerfeld_coefficient_mJ_per_K2_per_mol_of_atoms": 0.78, "density_g_per_cm3": 6.52, "volume_Å3_per_atom": 10.76, "magnetic_order": "antiferromagnetic", "kind_of_order_is_decided_in_this_method": true, "net_moment_μB_per_formula_unit": 0.0, "dimensions_of_bonding": 3, "is_polar": false, "nearest_neighbours_Å": {"Cr–N": 2.01, "Ga–Cr": 2.64}, "neighbours": {"Ga": "6 Cr (2 at 2.64 and 4 at 2.69 Å) and 6 Ga (4 at 2.86 and 2 at 2.97 Å) [anticuboctahedron]", "Cr1": "6 N at 2.08 Å and 12 Cr at 2.81 to 2.97 Å [CrN₆ octahedron, angles 87 to 93°]", "Cr2": "3 N (2 at 2.01 and 1 at 2.05 Å), 3 Ga (1 at 2.64 and 2 at 2.69 Å) and 9 Cr at 2.81 to 2.97 Å", "N": "6 Cr (2 at 2.01, 1 at 2.05 and 3 at 2.08 Å) [NCr₆ octahedron, angles 87 to 95°]"}, "lowest_mixture_of_other_formulas": [{"formula": "CrN", "space_group": "Fm-3m", "share_of_atoms": 0.667, "formation_energy_eV_per_atom": -0.862, "structure_is_from": "the Materials Project"}, {"formula": "CrGa", "space_group": "P4/mmm", "share_of_atoms": 0.333, "formation_energy_eV_per_atom": -0.126, "structure_is_by_analogy": true}], "energy_above_that_mixture_meV_per_atom": 22}, "notes_on_the_results": {"notes": ["The crystal's relaxation began in space group P6_3/mmc with 12 atoms in the primitive cell, and didn't keep that symmetry.", "Through its 6 N, Cr1 shares edges with 12 Cr, and corners with 6 Cr (Cr–N–Cr 178°). Through its 3 N, Cr2 shares edges with 3 Cr, and corners with 9 Cr (Cr–N–Cr 89 to 178°). That count leaves out Ga.", "The formation energy is relative to α-Ga, antiferromagnetic bcc Cr and N₂ molecules."]}, "run_times": {"relaxation_and_ground_state": ["The learned potential PET-OMat, first guess at the structure, which DFT may not use (12 atoms): 8 s on 4 vCPUs (AMD EPYC).", "r²SCAN single point, 9 runs (12 atoms): from 8 s (588 k-points, light settings) to 25 s (588 k-points, spin-polarised, light settings) on 4 vCPUs (AMD EPYC), summing to 2.1 min.", "r²SCAN single point, 18 runs (spin-polarised): from 6 s (12 atoms, 588 k-points, light settings) to 33 s (24 atoms, 294 k-points, light settings) on 16 vCPUs (AMD EPYC), summing to 3.5 min.", "r²SCAN relaxation, 5 runs (spin-polarised): from 15 s (12 atoms, 507 k-points, 6 steps) to 32 s (24 atoms, 336 k-points, 6 steps) on 16 vCPUs (AMD EPYC), summing to 1.9 min.", "r²SCAN single point with band energies (24 atoms, 336 k-points, bands at 186 k-points, spin-polarised): 42 s on 16 vCPUs (AMD EPYC).", "Together these used 1.8 vCPU-hours."]}}